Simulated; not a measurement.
{"formula": "Na2HfSnSe4", "space_group": "P2/m", "property": "orbital make-up of the electronic states", "method": {"name": "r²SCAN+rVV10, with Löwdin's projections of the states", "program": "our DFT code", "known_error": "In our tests on 61 crystals, our DFT code and VASP agreed within 0.05 eV on a centre and 1 point on a share nine times in ten, but another choice of orbitals often changes a share by 10 to 60% of itself, and typically moves a centre by 0.1 eV, or by 0.3 for an early metal's d and 0.7 for a metal's p."}, "notes": ["Our DFT code projects the states on free atoms' orbitals, made orthogonal by Löwdin's method, and our own script averages over energy, so counts and shares are approximate.", "A shell's centre is the mean energy of the middle 80% of its filled states, over all its element's atoms, and its marks are the means around their 10% and 90% points. Its count includes its share of the bonds, so a formally empty shell has one too.", "Energies are from the Fermi level, and states are counted down to −17 eV. A shell may have gaps between its marks, so its centre is a mean and needn't be a level. Weight in a distant band can pull a mark far out, and the centre too.", "Densities of states are of both spins, and are converged to about 5%, except beside narrow peaks and in dips. Those at the Fermi level are averaged over about 0.1 eV, so beside a steep edge they take in its tail.", "The rest of the states lies in shells that aren't named, such as most elements' outer s, or in no orbital, as between the atoms. Most metals' empty p shells aren't projected on, so their neighbours' counts and shares take in part of that weight.", "These states are calculated without spin–orbit coupling, which would split Hf 5d, Se 4p and Sn 5p."], "caution": "The crystal's structure or ground state is in some doubt; see the notes after the results.", "structure": {"cell": {"a": 7.117, "b": 3.995, "c": 7.219, "beta": 108.12}, "sites": [["Na", "1a", 0, 0, 0], ["Na", "1f", 0, 0.5, 0.5], ["Hf", "1e", 0.5, 0.5, 0], ["Sn", "1g", 0.5, 0, 0.5], ["Se", "2m", 0.2786, 0, 0.7786], ["Se", "2n", 0.2704, 0.5, 0.229]], "relaxed_in": "r²SCAN+rVV10", "starting_structure": "a calculated one from the Alexandria database"}, "values": {"filled_shells": {"Hf 5d": {"electrons_per_atom": 2.6, "centre_eV": null, "lower_mark_eV": null, "upper_mark_eV": -1.6}, "Sn 5s": {"electrons_per_atom": 1.9, "centre_eV": -5.94, "lower_mark_eV": -9.5, "upper_mark_eV": -0.8}, "Sn 5p": {"electrons_per_atom": 1.7, "centre_eV": null, "lower_mark_eV": null, "upper_mark_eV": -2.7}, "Se 4p": {"electrons_per_atom": 4.8, "centre_eV": -3.57, "lower_mark_eV": -5.5, "upper_mark_eV": -1.9}}, "states_at_the_fermi_level_per_eV_per_atom": 0.035, "mean_states_per_eV_per_atom_in_ranges_from_the_fermi_level": {"−1.5 to 0 eV": 0.14, "−0.3 to 0 eV": 0.031, "0 to 0.3 eV": 0.11, "0 to 1.5 eV": 0.29}, "shares_at_the_fermi_level_percent": {"Hf 5d": 70, "Se 4p": 14, "Sn 5s": 4, "the rest": 11}, "states_at_the_fermi_level_per_eV_per_atom_of_its_element": {"Hf 5d": 0.2, "Sn 5s": 0.012, "Sn 5p": 0.001, "Se 4p": 0.01}}, "ground_state": {"method": "r²SCAN+rVV10", "program": "our DFT code", "energy_above_hull_meV_per_atom": 46, "magnetic_order": "none"}, "notes_on_the_results": {"notes": ["Part of Hf 5d lies far down, among the s bands, which pull its lower mark down to −11.4 eV, and can pull its centre too, which comes out at −4.40 eV, so neither is given as a value.", "Part of Sn 5p lies far down, among the s bands, which pull its lower mark down to −13.6 eV, and can pull its centre too, which comes out at −5.43 eV, so neither is given as a value.", "Within 1.5 eV of the Fermi level the density of states, per eV and atom and averaged over about 0.1 eV, is highest (0.64) at the upper end of that range. Within 1.5 eV of the Fermi level it is lowest (0.022) at −0.05 eV.", "The remaining notes are on the crystal's structure and ground state.", "The ground state's bands, in r²SCAN+rVV10, touch or overlap only slightly, and that functional can close a real gap."]}, "run_times": {"this_property": ["Our DFT code, r²SCAN+rVV10 single point with density of states (8 atoms, 270 k-points, 1,700-point k-mesh for the density of states): 35 s on 16 vCPUs (Intel Xeon)."]}}